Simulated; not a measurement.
{"film": "amorphous Ga–Zn oxide (Ga:Zn = 1:1)", "defect": "one or two trapped holes", "series": "Trapped holes in amorphous Ga–Zn oxide (Ga:Zn = 1:1), from site to site", "method": "Plane-wave PAW DFT in our DFT code, at the one k-point (¼, ¼, ¼) and at the film's own fixed lattice. r²SCAN found the structures, with the middle of a smooth cutoff at 330 eV in the searches and then at 540 eV. HSE06, DD-PBE0 and HISS are single points at those structures, at 510 eV. DD-PBE0 has 1/ε∞ = 0.306 of exact exchange, by the film's calculated ε∞, and HISS is a double range-separated hybrid. An even number of electrons was relaxed without spin, and then tested for a lower magnetic state in r²SCAN, but not in the hybrids. \"HSE06, relaxed\" is no single point, but has each structure converged again in HSE06. At each charge DFT relaxed starting structures about the site. Where a first round of those gave a form of the wanted sort, with an even number of electrons, a learned potential proposed more. The lowest form of that sort was taken, which needn't be the lowest in the cell. Where hops were searched, it then settled, step by step, into any lower minimum that it reaches with its charge kept, either over less than 0.2 eV or, if that minimum is no hop away, by a way no higher than its lowest hop. The film wasn't annealed about it. No atom comes or goes, and charge 0 is the perfect film. At +2 two O are bonded, as a peroxide. The first starts lay within about 3.5 Å of the chosen O, and were followed wherever they relaxed to. At +1 one hole is trapped, within 4.2 Å of the chosen O, and may lie on other atoms. A single hole counts as trapped if two atoms have at least 0.45 of its spin in r²SCAN, by Hirshfeld's moments. r²SCAN tends to spread a hole, and to distort the film too little about it. It may find none where a hybrid would, and the hybrids' single points may bind one too weakly. That, or a missed form, would make the correlation energy U too low. So a hole was also relaxed in HSE06 directly, with the metals pushed back from one O near the defect, and the spin set there. It began from r²SCAN's lowest minimum, or from the form with no hole, and r²SCAN's starts may include its result. In \"HSE06, relaxed\", levels and comparisons between sites take the lower of the two forms, unless that hole went over 4.2 Å away. Where it's over 0.1 eV the lower, those comparisons leave out the other methods' values that involve this charge, as a film's means always do. They leave out those values in every method where HSE06's hole didn't stay at the defect, and r²SCAN's lies over 0.2 eV above one that spread or went elsewhere. A formation energy has the Fermi level at the same method's conduction edge and has Kumagai and Oba's correction for a charge's images. A level (q/q′) is the Fermi level at which those charges' lowest forms tie. Unless they say otherwise, levels are counted from the same method's conduction edge in the perfect cell, with its atoms at rest, so a positive one is in the band. The valence edge is that cell's highest filled level, and a level under it means that the holes would rather be in the band. Two charges' forms may lie at different places, and what is calculated from both then includes the energy of that move. The edges are from a 2×2×2 mesh through Γ. Electrons that spread over more than a quarter of the atoms are the band's, and give no value. Atoms' charges and spins, lengths and harmonic wavenumbers are r²SCAN's, the last with all but the defect's own atoms held. A free energy adds the ideal gases, those atoms' modes and an O₂'s spin states, less the chosen O's three modes for each O of the film that those atoms include or replace, and no other change in the film's vibrations or edges. To see whether the glass itself had relaxed, each of r²SCAN's forms was undone and relaxed, which can miss a gain. A form one hop away wasn't, and may include one. It's the end of a hop that was recorded, and others may end lower. In, Ga and Zn count as bonded to O, F or N within 2.65, 2.35 and 2.5 Å, and to Cl within 0.35 more. Two anions are bonded within 2.1 Å, or 2.3 with Cl. A metal's count of O leaves out an added O₂. Its bond to O is broken or made if it passes that length by 0.15 Å on both sides. Coordinates are in Å from the middle of the defect's anions, or from the O that has most of a lone hole, as are a form's distances to the chosen site and to other forms. The film's change leaves out any atom that is added or taken out, with its bonds.", "film's_making": "The film is modelled by 8 cubic, periodic and stoichiometric cells of 162 atoms, with no surface and no hydrogen of their own. A learned potential cooled each from a melt, at 10 K/ps from 1,900 to 700 K, at no pressure. r²SCAN relaxed the cells to zero pressure, though a cube keeps a shear stress of about 1 GPa, and aged them: it put a vacancy (neutral, and +2) or a proton at each O, or a hydride beside each metal atom, relaxed, undid that and relaxed again, and kept any form that was over 0.04 eV lower with no O–O or metal–metal bond. A wider search can still find lower ones. A sputtered or ALD film isn't made so, and its structure may differ.", "known_errors": "At 30 sites of ten such defects in three compositions, r²SCAN's search was repeated with up to twice the starts and other random shakes. Of their 55 forms, 51 kept their energy within 0.05 eV. The other four differed by 0.3 to 0.5 eV (20 to 35% of r²SCAN's mean gap), two each way, so a search can miss a lower form. In cells four times as large, relaxed again in r²SCAN at the lower cutoff and with no new search, 55 formation energies moved by 0.13 eV, and 39 levels by 0.12 (root mean squares; both about 9% of that gap). Those of charged added O, of two holes and of two trapped electrons moved by up to 0.5. One lone hole spread further there. At the same structures, 16 r²SCAN levels differed in VASP by 0.04 eV, and 47 formation energies by 0.08 (root mean squares; 3 and 6% of that gap). From each method's conduction edge, 27 two-electron levels of added O, and of N, F or Cl in an O's place, lay on average 0.60 eV higher in r²SCAN than in the RPA with G₀W₀'s edge, and 0.42 higher in HSE06 (20 and 14% of G₀W₀'s gap). DD-PBE0's and HISS's differed from the RPA's by 2 and 4% of it (root mean squares).", "lab_check": "No energy or level of this defect in an amorphous film was compared with a measurement, so those and their trends with composition are unchecked. We found no sound measured energy of a peroxide of In, Ga or Zn. In crystals, the enthalpies of making Li₂O₂, SrO₂ and BaO₂ from their metals' oxides and O₂ were compared with measured ones, at 298 K and with r²SCAN's harmonic modes. HSE06's were too high by 0.29 eV for each added O (a root mean square; 49% of their size), which misses our bar of 0.2 eV, DD-PBE0's by 49%, HISS's by 41% and r²SCAN's by 27%. HSE06's changes between metals were off by 17% of the measured changes, within our bar of 50%. In crystalline β-Ga₂O₃ a spin resonance is put down to a hole that traps itself on one O, though that is disputed. r²SCAN's search found none there, which is a miss. HSE06's direct relaxation was added after that, and so doesn't count, but traps one, with its level 0.14 eV (3% of the gap) over the valence edge. HSE06's gap of amorphous InGaZnO₄ is 21% under measured ones, and DD-PBE0's and HISS's are 8 to 9% over.", "cell": {"atoms": "Ga36 Zn36 O90", "side_Å": 12.7, "film's_density_g/cm³": 5.17}, "site": "cell 5, site 76, an O that was chosen for having the largest share of its cell's highest filled level in r²SCAN", "that_O_in_the_perfect_film": {"its_metals_(and_how_many_O_each_has)": "Ga at 1.81 Å (4 O), Zn at 1.88 Å (4 O), Zn at 1.96 Å (4 O)", "Bader_charge_e": -1.3, "electron's_potential_energy_over_the_mean_at_O_eV": 0.69, "atoms_within_3.5_Å_of_it_xyz": "O 0.00 0.00 0.00; Ga 0.85 -1.50 -0.55; Zn -1.76 0.04 0.66; Zn 1.28 1.46 0.31; O 2.61 -0.02 -0.06; Ga -0.69 1.97 -1.81; O -2.18 1.57 -0.73; O -0.27 0.53 -2.87; O 0.43 2.90 -0.74; O -0.35 -2.89 -1.07; O 1.80 -2.44 0.79; O -2.47 -1.77 0.80; O 1.50 -1.59 -2.33; O -2.07 0.74 2.46; O 1.62 2.33 2.00; Ga 3.02 -1.11 1.38"}, "cell's_gap_eV": {"r²SCAN": 1.92, "HSE06": 3.17, "DD-PBE0": 4.44, "HISS": 4.1, "HSE06, relaxed": 3.19}, "calculated_static_permittivity_in_the_correction": 10.8, "charges": [{"charge": "+2", "starting_structures": "56, of which 4 shared their charge with a band, or had no bond to hold it", "it_is": "a peroxide ion", "bonds": ["O–O at 1.491 Å"], "its_anions": [{"atom": "O", "its_metals_(and_how_many_O_each_has)": "Zn at 1.95 Å (3 O), Zn at 1.97 Å (4 O)", "Bader_charge_e": -0.68}, {"atom": "O", "its_metals_(and_how_many_O_each_has)": "Ga at 1.85 Å (4 O), Zn at 2.44 Å (5 O)", "Bader_charge_e": -0.69}], "from_the_chosen_site_Å": 3.65, "film's_change": {"furthest_move": "O by 1.79 Å", "move_over_0.5_Å": "5 O, 1 Zn and 2 Ga", "bonds_broken": "4 Ga–O and 3 Zn–O", "bonds_made": "2 Ga–O and 4 Zn–O"}, "atoms_within_3.5_Å_xyz": "O 0.14 0.54 -0.49; O -0.14 -0.54 0.49; Ga 1.44 -0.63 1.45; Zn -1.59 1.36 -0.82; Zn 0.61 -0.46 -2.11; O -2.62 -0.29 -0.83; Zn -2.49 -0.70 1.16; O -0.16 -2.22 -1.94; O -1.68 0.52 2.43; O 2.18 -2.19 0.90; O 2.70 0.75 1.61; Zn -1.95 -2.38 -1.31", "its_own_atoms'_wavenumbers_cm⁻¹": [885, 554, 466, 356, 252, 152], "highest_filled_Kohn–Sham_level,_where_it's_over_the_valence_edge_and_lies_at_the_defect,_from_the_conduction_edge_eV": {"HSE06, relaxed": -2.98}, "formation_energy_eV": {"r²SCAN": 4.16, "HSE06": 4.61, "DD-PBE0": 5.71, "HISS": 5.51, "HSE06, relaxed": 4.62}, "of_which_the_images'_correction_in_r²SCAN_eV": 0.19}, {"charge": "+1", "starting_structures": "12, of which 11 shared their charge with a band, or had no bond to hold it and 1 trapped their charge on other atoms", "no_form_in_r²SCAN": "r²SCAN found none here.", "the_hole_as_it_relaxed_in_HSE06_directly,_with_that_method's_lengths_and_spins": {"atoms_with_at_least_0.1_of_the_hole's_spin": [{"atom": "O", "its_metals_(and_how_many_O_each_has)": "Zn at 2.01 Å (4 O), Ga at 2.07 Å (5 O), Zn at 2.10 Å (4 O)", "spin": 0.75}, {"atom": "O", "its_metals_(and_how_many_O_each_has)": "Ga at 1.80 Å (4 O), Zn at 1.95 Å (4 O), Zn at 1.95 Å (4 O)", "spin": 0.12, "from_the_first_Å": 2.55}], "from_the_chosen_site_Å": 2.74, "from_the_other_charges'_forms_Å": {"+2": 5.7}, "film's_change": {"furthest_move": "Ga by 0.35 Å"}, "formation_energy_eV": {"HSE06, relaxed": 2.98}}}], "levels_from_the_conduction_edge_eV": {"(+2/0)": {"r²SCAN": -2.08, "HSE06": -2.3, "DD-PBE0": -2.86, "HISS": -2.76, "HSE06, relaxed": -2.31}, "(+2/+1)": {"HSE06, relaxed": -1.64}, "(+1/0)": {"HSE06, relaxed": -2.98}}, "those_levels_over_the_valence_edge_eV": {"(+2/0)": {"r²SCAN": -0.16, "HSE06": 0.86, "DD-PBE0": 1.58, "HISS": 1.34, "HSE06, relaxed": 0.88}, "(+2/+1)": {"HSE06, relaxed": 1.55}, "(+1/0)": {"HSE06, relaxed": 0.21}}, "correlation_energy_U,_the_second_electron's_level_less_the_first's_eV": {"HSE06, relaxed": -1.34}, "notes": ["At charge +2, the film doesn't go back once the defect is undone, but in r²SCAN stays 0.24 eV over where it began.", "In r²SCAN the level (+2/0) is under the valence edge, so that charge's holes would rather be in the band."], "note_on_the_runs": "A run of rough relaxations has up to four, with the time of all and the steps of the longest.", "run_times": ["rough r²SCAN relaxations of a search, in our DFT code, 35 runs (162 atoms): 54 to 1,371 s each on 4 vCPUs (AMD EPYC, Intel Xeon).", "relaxations with a learned potential, and not DFT (162 atoms): 6 s on one shared H100.", "r²SCAN relaxation and single point, in our DFT code, 3 runs (162 atoms): 185 to 484 s each on 8 vCPUs (AMD EPYC, Intel Xeon).", "single points in HSE06, DD-PBE0, HISS, with the search for lower states, in our DFT code, 2 runs (162 atoms): 37 to 45 s each on one H100.", "HSE06 relaxation and single point, in our DFT code, 3 runs (162 atoms): 22 to 87 s each on one H100.", "r²SCAN force constants by finite differences, in our DFT code, 2 runs (162 atoms): 199 to 697 s each on 8 vCPUs (AMD EPYC, Intel Xeon).", "single points in r²SCAN, HSE06, DD-PBE0, HISS, with the search for lower states, in our DFT code (162 atoms): 117 s on one H100.", "single points in HSE06, with the search for lower states, in our DFT code (162 atoms): 39 s on one H100."]}